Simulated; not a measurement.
{"formula": "Ba3Mg3Al8", "space_group": "Immm", "property": "relaxed structure and formation energy", "method": {"name": "r²SCAN", "program": "dft", "known_error": "On alloys and other crystals with few anions or none in our tests, it missed measured formation enthalpies by 0.05 eV per atom and volumes by 1.5% on average. Its competing phases and elements may have used any of our builds. Put on one zero, their energies agreed within 0.13 meV per atom in nine of ten, but about one magnetic run in fifty ended in another state."}, "notes": ["A learned potential took the relaxation's first steps, and DFT finished it. No distortion of lower symmetry was looked for, except any that an order of spins or orbitals brings, so the crystal may be unstable against one.", "The hull is built from a list of measured and predicted phases of these elements, in the same method. Most of those were relaxed by a learned potential and then loosely by DFT, which in a few left the potential's cell as it was.", "The states at the Fermi level are averaged over about 0.1 eV.", "A label such as Ba1 counts that element's sites, in the structure's order.", "The formation energy is relative to bcc Ba, hcp Mg and fcc Al.", "Our list of phases has no other structure of this formula, so none was compared."], "structure": {"cell": {"a": 4.714, "b": 10.463, "c": 14.448}, "sites": [["Ba", "2a", 0, 0, 0], ["Ba", "4i", 0, 0, 0.3048], ["Mg", "2d", 0.5, 0, 0.5], ["Mg", "4h", 0, 0.2066, 0.5], ["Al", "8l", 0, 0.2679, 0.1545], ["Al", "8l", 0, 0.3664, 0.3352]], "relaxed_in": "r²SCAN", "before_relaxation": {"source": "a calculated one from the Alexandria database", "space_group": "Immm", "cell": {"a": 4.731, "b": 10.454, "c": 14.438}, "sites": [["Ba", "2a", 0, 0, 0], ["Ba", "4i", 0, 0, 0.3045], ["Mg", "2d", 0.5, 0, 0.5], ["Mg", "4h", 0, 0.206, 0.5], ["Al", "8l", 0, 0.2693, 0.1531], ["Al", "8l", 0, 0.3663, 0.3347]]}}, "values": {"formation_energy_eV_per_atom": -0.194, "energy_above_hull_meV_per_atom": 40, "cohesive_energy_eV_per_atom": 3.05, "band_gap_eV": 0.0, "states_at_fermi_level_per_eV_per_atom": 0.24, "unenhanced_sommerfeld_coefficient_mJ_per_K2_per_mol_of_atoms": 0.56, "density_g_per_cm3": 3.27, "volume_Å3_per_atom": 25.45, "magnetic_order": "none", "dimensions_of_bonding": 3, "is_polar": false, "nearest_neighbours_Å": {"Al–Al": 2.75, "Mg–Al": 2.91, "Mg–Mg": 3.2, "Ba–Al": 3.41}, "neighbours": {"Ba1": "12 Al (4 at 3.58 and 8 at 3.63 Å) and 4 Mg at 3.87 Å", "Ba2": "10 Al (4 at 3.41, 4 at 3.43 and 2 at 3.55 Å) and 4 Mg (2 at 3.55 and 2 at 3.68 Å)", "Mg1": "4 Mg at 3.20 Å, 4 Al at 3.30 Å and 4 Ba at 3.68 Å [cuboctahedron]", "Mg2": "6 Al (2 at 2.91 and 4 at 3.26 Å), 2 Mg at 3.20 Å and 4 Ba (2 at 3.55 and 2 at 3.87 Å)", "Al1": "3 Al (2 at 2.75 and 1 at 2.81 Å), 3 Mg (2 at 3.26 and 1 at 3.30 Å) and 4 Ba (2 at 3.43, 1 at 3.55 and 1 at 3.58 Å)", "Al2": "4 Al (2 at 2.75, 1 at 2.79 and 1 at 2.81 Å), 1 Mg at 2.91 Å and 4 Ba (2 at 3.41 and 2 at 3.63 Å)"}, "lowest_mixture_of_other_formulas": [{"formula": "BaAl4", "space_group": "I4/mmm", "share_of_atoms": 0.504, "formation_energy_eV_per_atom": -0.28, "structure_is_from": "the Materials Project"}, {"formula": "Ba21Al40", "space_group": "P31m", "share_of_atoms": 0.256, "formation_energy_eV_per_atom": -0.298, "structure_is_from": "the Materials Project"}, {"formula": "Ba2Mg17", "space_group": "R-3m", "share_of_atoms": 0.239, "formation_energy_eV_per_atom": -0.068, "structure_is_from": "the Materials Project"}], "energy_above_that_mixture_meV_per_atom": 40}, "notes_on_the_results": {"notes": ["The relaxed crystal is itself among the listed phases, one from Alexandria.", "No moments survive from a start with parallel spins.", "Its electrons could fill whole bands, but these overlap the next by at least 0.95 eV."]}, "run_times": {"relaxation_and_ground_state": ["The learned potential PET-MAD, first guess at the structure, which DFT may not use (14 atoms): 10 s on 4 vCPUs (AMD EPYC).", "r²SCAN single point, 2 runs (14 atoms): 12 s (96 k-points, light settings) and 16 s (45 k-points, spin-polarised) on 4 vCPUs (AMD EPYC).", "r²SCAN single point, 2 runs (14 atoms): 7 s (96 k-points, spin-polarised, light settings) and 12 s (288 k-points) on 16 vCPUs (AMD EPYC).", "r²SCAN relaxation, 2 runs (14 atoms): 13 s (135 k-points, 5 steps) and 21 s (288 k-points, 4 steps) on 16 vCPUs (AMD EPYC).", "r²SCAN single point with band energies (14 atoms, 135 k-points, bands at 148 k-points): 12 s on 16 vCPUs (AMD EPYC).", "Together these used 20 vCPU-minutes."]}}